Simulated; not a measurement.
{"formula": "YMgRh2", "space_group": "P4/mmm", "property": "Bader charges", "method": {"name": "r²SCAN, with Bader's analysis of the density", "program": "our DFT code", "known_error": "In our tests on over 100 crystals, our DFT code's and VASP's mean charges of an element differed by 0.01 e in the median, and by about 0.3 e at most, in perchlorates, where our DFT code's match a calculation with all the electrons."}, "notes": ["A Bader charge is not an oxidation state: in a salt it's usually smaller, and in an alloy it also counts how the atoms share the space.", "Our own script averages the atoms' charges, and gives any maximum of the density on a bond between two like atoms of a non-metal or metalloid to those atoms.", "Electrons between the atoms, as in an electride, count as an atom's unless the density has a maximum there."], "values": {"mean_charges_e": {"Y": 1.57, "Mg": 1.57, "Rh": -1.57}, "mean_basin_volumes_Å3": {"Y": 13.5, "Mg": 5.7, "Rh": 25.1}}, "structure": {"cell": {"a": 4.543, "c": 3.36}, "sites": [["Y", "1a", 0, 0, 0], ["Mg", "1c", 0.5, 0.5, 0], ["Rh", "2e", 0, 0.5, 0.5]], "relaxed_in": "r²SCAN", "starting_structure": "a calculated one from the Alexandria database"}, "ground_state": {"method": "r²SCAN", "program": "our DFT code", "energy_above_hull_meV_per_atom": 0, "magnetic_order": "none"}, "run_times": {"this_property": ["Our DFT code, r²SCAN single point with Bader charges (4 atoms, 3,146 k-points): 16 s on 4 vCPUs (AMD EPYC)."]}}